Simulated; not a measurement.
{"formula": "Ca2CoZrO6", "space_group": "P2_1/c", "property": "dielectric response", "method": {"name": "r²SCAN+U (U = 2.3 eV on Co) finite displacements for the vibrations and the Born charges, by forces and Berry phases, and PBEsol+U (U = 3.32 eV on Co) perturbation theory for the electronic permittivity, at 0 K, in its magnetic order and averaged over that order's domains", "program": "dft", "known_error": "In our tests on magnetic insulators, nearly all with a U, PBEsol's electronic permittivity on its own structures was typically 17% above the measured one (17 crystals, whose mean errors ran from 5 to 40%), and in CrN, where it stood in as it does here, both permittivities were about 35% above those of one measured film."}, "notes": ["The indices and the reflectance, at normal incidence, hold well below the gap and above the vibrations, and the polarisability is by Clausius and Mossotti's relation. A single permittivity is a mean over directions, and the single index and the reflectance follow from the mean electronic permittivity. The principal indices are listed lowest first, and the birefringence is their spread.", "Tensors have x along a and y in the plane of a and b, and a Born tensor is that of the atom at its site's listed position, with a row for each direction of the field. An element's sites are numbered in the structure's order.", "The listed frequencies are harmonic, at Γ and transverse, with each degenerate set given once. Stability away from Γ wasn't calculated.", "The remaining notes are on the crystal's structure and ground state.", "In our tests on oxides, the gap in r²SCAN with a U missed measured ones by 0.5 eV on average, and was about as often too wide as too narrow.", "r²SCAN+U can choose the wrong magnetic order, or give one to a crystal that really has none."], "structure": {"cell": {"a": 5.41, "b": 5.489, "c": 9.36, "beta": 124.81}, "sites": [["Ca", "4e", 0.2377, 0.0439, 0.7483], ["Co", "2a", 0, 0, 0], ["Zr", "2d", 0.5, 0, 0.5], ["O", "4e", 0.1525, 0.2208, 0.4578], ["O", "4e", 0.2355, 0.6984, 0.4574], ["O", "4e", 0.3186, 0.0214, 0.2374]], "relaxed_in": "r²SCAN+U (U = 2.3 eV on Co)", "starting_structure": "a guess, made by putting other elements into a known structure and scaling its cell"}, "values": {"static_permittivity": 25.1, "electronic_permittivity": 7.63, "ionic_permittivity": 17.5, "refractive_index": 2.76, "principal_refractive_indices": [2.719, 2.771, 2.795], "birefringence": 0.076, "reflectance_below_the_gap": 0.219, "electronic_polarisability_Å3_per_formula_unit": 18.8, "static_permittivity_tensor": [[24.6, 0, 0], [0, 25.1, 0], [0, 0, 25.8]], "electronic_permittivity_tensor": [[7.4, 0, 0.04], [0, 7.81, 0], [0.04, 0, 7.68]], "born_charges_e": [{"site": "Ca", "mean": 2.43, "tensor": [[2.45, 0.14, -0.08], [0.24, 2.44, -0.03], [0.04, -0.1, 2.4]]}, {"site": "Co", "mean": 4.14, "tensor": [[4.08, 0.36, -0.57], [-0.35, 4.2, -0.02], [0.45, 0.05, 4.14]]}, {"site": "Zr", "mean": 6.97, "tensor": [[6.94, 0.78, 1.2], [-0.74, 7.01, -0.04], [-0.96, -0.3, 6.95]]}, {"site": "O1", "mean": -2.64, "tensor": [[-3.04, 1.52, -0.01], [1.68, -3.31, -0.09], [0.12, -0.14, -1.56]]}, {"site": "O2", "mean": -2.68, "tensor": [[-3.22, -1.65, -0.01], [-1.58, -3.23, -0.11], [0.15, -0.06, -1.59]]}, {"site": "O3", "mean": -2.67, "tensor": [[-1.71, -0.03, -0.21], [0.14, -1.5, -0.06], [-0.04, 0.04, -4.8]]}], "infrared_active_frequencies_cm-1": [117, 129, 153, 169, 188, 198, 200, 214, 223, 254, 266, 273, 275, 287, 299, 313, 325, 330, 336, 356, 388, 418, 424, 436, 450, 459, 488, 528, 535, 541, 549, 549, 555], "permittivity_that_each_adds": [0.02, 0.16, 0.12, 1.19, 0.28, 0.0, 0.78, 0.9, 1.22, 0.3, 2.82, 2.23, 1.6, 0.07, 0.33, 0.01, 0.26, 0.06, 0.2, 0.26, 0.02, 0.56, 0.47, 0.64, 0.01, 0.05, 0.04, 0.04, 0.86, 0.05, 0.99, 0.14, 0.83], "other_optical_frequencies_cm-1": [151, 166, 177, 192, 198, 198, 221, 226, 248, 270, 297, 316, 353, 364, 433, 438, 439, 470, 523, 540, 544, 712, 738, 765], "highest_polar_longitudinal_frequency_cm-1": 703}, "ground_state": {"method": "r²SCAN+U", "program": "dft", "energy_above_hull_meV_per_atom": 65, "magnetic_order": "antiferromagnetic"}, "notes_on_the_results": {"notes": ["Perturbation theory here doesn't take r²SCAN with spin, so the electronic permittivity is PBEsol+U's, on the same structure. HSE06 gave no electronic permittivity. The electrons did not reach self-consistency. So PBEsol stood in for HSE06, with a U of 3.32 eV on Co. In our tests PBEsol+U's value was 8 to 34% above HSE06's in seven magnets, and 81% in one with a narrow gap, so it doesn't compare well with another crystal's in HSE06.", "Of the 17.5 that the ions add to the mean permittivity, 2.82 comes from the vibration at 266 cm⁻¹ (kinetic energy 60% Zr and 33% O), 2.23 from that at 273 cm⁻¹ (50% Zr, 36% O and 11% Co) and 1.60 from that at 275 cm⁻¹ (50% O and 41% Zr). The lowest vibration that adds 0.1 or more is at 129 cm⁻¹ (54% Zr, 29% Ca and 12% O), and adds 0.16. The polar vibrations' mean frequency, weighted by what each adds and taken over inverse squares, is 262 cm⁻¹.", "The lowest optical vibration's kinetic energy is 43% Zr, 30% Ca and 18% O, and the highest one's 100% O.", "The structure's symmetry forbids piezoelectricity.", "For comparison, the crystal was relaxed again and calculated wholly in PBEsol, with a U of 3.32 eV on Co. Its volume there is 1.3% smaller. Its gap on the k-mesh is then 1.17 eV. That gives a mean electronic permittivity of 7.56 and a static one of 25.7, with the lowest vibration at 114 cm⁻¹. That relaxation, and any run in PBEsol with phonons or Berry phases, count in this record's times, but not in its values."]}, "run_times": {"this_property": ["r²SCAN+U finite-difference Γ-point phonons with their ground state (20 atoms, 64 k-points, spin-polarised): 19 min on 16 vCPUs (Intel Xeon).", "r²SCAN+U single point with Berry-phase polarisation, 61 runs (20 atoms, 144 k-points, spin-polarised): 42 s to 2.1 min each on 16 vCPUs (Intel Xeon), summing to 80 min.", "HSE06 single point, with its SCF unconverged, 2 runs (20 atoms, 24 k-points, spin-polarised): 2.3 to 3.5 min each on 16 vCPUs (Intel Xeon).", "PBEsol+U single point, 6 runs (20 atoms, spin-polarised): from 16 s (24 k-points, light settings) to 38 s (36 k-points) on 4 vCPUs (Intel Xeon), summing to 2.3 min.", "PBEsol+U single point, 2 runs (20 atoms, 180 k-points, spin-polarised): 14 to 32 s each on 16 vCPUs.", "PBEsol+U search for the lowest filling of the orbitals, 3 runs (20 atoms, 12 k-points, spin-polarised, light settings): 20 s to 2.6 min each on 4 vCPUs (Intel Xeon), summing to 3.2 min.", "PBEsol+U single point with band energies, 6 runs (20 atoms, 180 k-points, spin-polarised): from 23 s (bands at 59 k-points) to 64 s (bands at 156 k-points) on 16 vCPUs, summing to 4.1 min.", "PBEsol+U DFPT permittivity and Born charges with their ground state (20 atoms, 96 k-points, further k-points of its own for the field's response, spin-polarised): 12 min on 16 vCPUs (Intel Xeon).", "PBEsol+U relaxation (20 atoms, 36 k-points, spin-polarised, 6 steps): 19 s on 16 vCPUs (Intel Xeon).", "PBEsol+U DFPT Γ-point phonons, permittivity and Born charges with their ground state (20 atoms, 96 k-points, 384-point k-mesh for the field's response in a reduced basis, spin-polarised): 33 min on 32 vCPUs (Intel Xeon).", "Together these used 51 vCPU-hours."]}}